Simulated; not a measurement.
{"material": "amorphous Nb₅₉Ti₂₄Ta₁₁Ba₆ oxide", "family": "optical oxide films and glasses", "design": {"base": "Nb", "second": "Ti", "second_percent": 24, "third": "Ta", "third_percent": 11, "fourth": "Ba", "fourth_percent": 6}, "nominal_atomic_percent": {"Ba": 1.82, "Nb": 17.93, "O": 69.6, "Ta": 3.34, "Ti": 7.29}, "method": "One cell of this glass, which learned potentials quenched from the melt and DFT then relaxed. One cell's values scatter about the glass's. Springs kept the hot anions from pairing. So fast a quench leaves more disorder than a real glass has, and the composition may really crystallise or unmix. VASP then calculated the cells in r²SCAN+rVV10 at one k-point, without spin. A cell counts as relaxed if no force is over 0.15 eV/Å. A learned potential proposes how the ions follow a strain or a field, and directions in which it slides are pinned. That can leave one cell's modulus a fifth too high. The moduli are Voigt's averages, an upper bound. Neighbours are counted within 1.32 times the cation's usual distance to its three nearest anions, and their means are over the cations. The mean bond length averages each kind of bond's median. The formation energy is from the elements' crystals and molecules, whose runs had their own cutoff and k-meshes, with no correction. The electrons' responses are plain r²SCAN's. The spectrum is of independent electrons on a finer mesh, with the empty bands raised by HSE06's shift. Tauc's line is fitted where α is 30,000 to 200,000 per cm, and no gap is given where it ends well below the cells' lowest transitions. The index is at 633 nm, from ε∞ in a finite field, with that spectrum's dispersion.", "check_against_measurements": {"summary": "Against measurements on dense films and bulk glasses of oxides and oxynitrides, this method's mean error, and its root-mean-square error in a change, were: density 1% low and 5% (45 cases); Young's modulus 18% low and 21% (29 cases); index 1% high and 3% (34 cases); dielectric constant κ 3% low and 37% (76 cases); Tauc gap 13% low and 23% (31 cases, and 1 with no value). Over amorphous materials of all sorts, they were 1% high and 2% for 50 bond lengths, and 1% high and 13% for 53 coordination numbers. No formation energy or thermal conductivity was compared.", "properties": {"density": {"bar": "met", "least_change_taken_as_resolved": "12%"}, "Young's modulus": {"bar": "missed, with an error in a change of 21% (23% among films), against a bar of 11% and 64% for predicting no change", "least_change_taken_as_resolved": "26%"}, "refractive index": {"bar": "missed, with an error in a change of 4.1% among films, against a bar of 3.5% and 19% for predicting no change", "least_change_taken_as_resolved": "7%"}, "dielectric constant κ": {"bar": "missed, with an error in a change of 37% (45% among films), against a bar of 15% and 90% for predicting no change", "least_change_taken_as_resolved": "57%"}, "Tauc gap": {"bar": "missed, with an error in a change of 23%, against a bar of 9% and 39% for predicting no change", "least_change_taken_as_resolved": "26%"}, "mean bond length": {"bar": "missed, with an error in a change of 2.7% among films, against a bar of 2% and 22% for predicting no change", "least_change_taken_as_resolved": "4%"}, "mean coordination number": {"bar": "missed, with an error in a change of 13% (15% among films), against a bar of 10% and 69% for predicting no change", "least_change_taken_as_resolved": "17%"}}}, "atoms_in_the_cell": {"Ba": 2, "Nb": 17, "O": 68, "Ta": 3, "Ti": 8}, "density_g_per_cm3": 4.696, "mean_coordination": 5.6, "mean_bond_length_angstrom": 2.023, "formation_energy_ev_per_atom": -3.018, "failures": ["It gave no elastic constants. They came out unstable, which this method's noise can cause."], "structure_from_the_learned_potential": {"cubic_cell_side_angstrom": 11.105, "positions_angstrom": {"Ba": [[0.242, 9.259, 6.36], [3.524, 6.266, 7.083]], "Nb": [[7.92, 11.084, 7.359], [7.864, 8.967, 1.544], [10.411, 7.231, 1.132], [2.524, 2.39, 9.286], [10.078, 1.771, 8.793], [7.691, 0.099, 4.12], [4.577, 7.681, 2.898], [8.92, 6.23, 3.823], [4.803, 1.785, 7.253], [7.502, 3.579, 3.104], [3.268, 9.843, 8.998], [1.114, 0.324, 3.732], [3.231, 1.678, 1.645], [1.516, 6.086, 4.129], [4.122, 6.323, 10.964], [8.726, 5.162, 9.394], [0.044, 3.499, 2.076]], "O": [[1.745, 4.03, 9.391], [1.357, 10.209, 2.195], [8.092, 6.867, 8.974], [5.015, 9.27, 9.24], [4.346, 1.046, 5.693], [7.088, 1.65, 10.345], [2.512, 7.051, 2.948], [10.858, 5.776, 8.554], [3.152, 3.571, 2.189], [9.814, 0.047, 7.638], [4.679, 5.9, 2.006], [4.964, 2.114, 1.005], [3.883, 7.992, 0.838], [10.858, 6.86, 3.014], [6.096, 0.542, 7.796], [2.633, 6.223, 9.864], [9.87, 3.471, 9.585], [10.098, 5.83, 5.338], [2.173, 9.568, 10.47], [0.778, 4.368, 3.579], [8.602, 4.657, 7.468], [5.948, 11.042, 3.827], [6.163, 7.603, 7.242], [0.704, 4.468, 0.652], [8.438, 9.714, 3.255], [2.511, 8.817, 7.735], [3.057, 2.865, 7.289], [10.62, 10.959, 4.362], [4.907, 9.455, 5.655], [9.777, 5.913, 10.938], [3.778, 9.385, 3.038], [10.464, 3.039, 6.886], [1.222, 4.613, 6.377], [7.742, 10.799, 0.999], [1.314, 1.856, 5.082], [7.232, 5.419, 3.332], [6.228, 8.412, 2.388], [8.101, 1.543, 2.893], [3.249, 5.11, 4.552], [5.167, 7.159, 4.601], [7.345, 3.191, 1.161], [5.674, 3.341, 3.525], [3.345, 0.551, 8.441], [9.597, 0.865, 10.322], [8.244, 3.584, 4.898], [9.782, 8.895, 0.763], [2.193, 10.391, 4.968], [0.928, 1.671, 8.329], [2.248, 1.841, 11.007], [3.723, 11.012, 0.872], [7.608, 9.867, 5.858], [1.125, 1.874, 2.378], [6.043, 3.185, 6.801], [7.726, 9.622, 8.566], [1.494, 7.148, 5.603], [9.445, 4.393, 2.704], [7.906, 1.231, 5.723], [7.151, 4.408, 9.939], [4.623, 4.523, 11.061], [7.085, 8.356, 10.996], [3.32, 0.9, 3.298], [4.593, 2.588, 9.315], [5.313, 6.707, 9.647], [0.904, 7.095, 0.199], [7.976, 7.413, 4.854], [8.58, 7.154, 2.087], [8.278, 1.947, 8.053], [9.939, 2.284, 1.234]], "Ta": [[5.849, 3.057, 10.726], [8.338, 1.442, 0.678], [6.667, 8.18, 9.175]], "Ti": [[1.263, 2.751, 6.538], [10.573, 4.931, 6.856], [6.373, 8.273, 5.649], [0.8, 5.539, 10.182], [4.053, 10.604, 4.58], [2.754, 9.601, 1.185], [4.262, 4.486, 3.179], [7.859, 3.1, 6.572]]}}, "structure_relaxed_by_dft": {"cubic_cell_side_angstrom": 11.1, "positions_angstrom": {"Ba": [[0.229, 9.247, 6.377], [3.537, 6.296, 7.092]], "Nb": [[7.898, 11.092, 7.365], [7.861, 8.948, 1.536], [10.428, 7.233, 1.125], [2.546, 2.4, 9.291], [10.091, 1.77, 8.785], [7.7, 0.091, 4.112], [4.574, 7.674, 2.914], [8.913, 6.227, 3.79], [4.804, 1.806, 7.256], [7.519, 3.571, 3.102], [3.254, 9.854, 9.01], [1.096, 0.326, 3.731], [3.244, 1.672, 1.642], [1.5, 6.081, 4.155], [4.114, 6.31, 10.977], [8.731, 5.163, 9.384], [0.063, 3.497, 2.071]], "O": [[1.734, 4.04, 9.375], [1.351, 10.198, 2.205], [8.103, 6.878, 8.988], [4.994, 9.245, 9.217], [4.323, 1.032, 5.71], [7.079, 1.631, 10.336], [2.497, 7.042, 2.969], [10.843, 5.771, 8.528], [3.14, 3.56, 2.202], [9.803, 0.064, 7.629], [4.66, 5.893, 2.016], [4.975, 2.097, 1.022], [3.877, 7.982, 0.854], [10.845, 6.866, 3.014], [6.082, 0.547, 7.811], [2.641, 6.217, 9.865], [9.889, 3.474, 9.568], [10.118, 5.834, 5.314], [2.15, 9.565, 10.474], [0.765, 4.361, 3.584], [8.607, 4.653, 7.464], [5.956, 11.041, 3.817], [6.164, 7.592, 7.235], [0.75, 4.491, 0.666], [8.429, 9.683, 3.266], [2.498, 8.841, 7.735], [3.062, 2.88, 7.29], [10.582, 10.989, 4.351], [4.916, 9.447, 5.633], [9.804, 5.876, 10.926], [3.76, 9.367, 3.055], [10.461, 3.024, 6.873], [1.216, 4.611, 6.352], [7.763, 10.793, 1.025], [1.319, 1.853, 5.08], [7.224, 5.426, 3.301], [6.22, 8.404, 2.403], [8.115, 1.556, 2.894], [3.238, 5.095, 4.569], [5.167, 7.125, 4.615], [7.331, 3.196, 1.154], [5.688, 3.348, 3.534], [3.336, 0.569, 8.457], [9.603, 0.862, 10.314], [8.261, 3.61, 4.894], [9.782, 8.895, 0.762], [2.179, 10.381, 4.96], [0.941, 1.684, 8.329], [2.249, 1.849, 11.008], [3.718, 10.988, 0.881], [7.603, 9.88, 5.847], [1.113, 1.862, 2.377], [6.055, 3.187, 6.794], [7.714, 9.617, 8.547], [1.502, 7.154, 5.623], [9.441, 4.399, 2.693], [7.906, 1.24, 5.714], [7.154, 4.4, 9.932], [4.605, 4.496, 11.074], [7.06, 8.391, 10.99], [3.324, 0.9, 3.302], [4.608, 2.589, 9.301], [5.327, 6.689, 9.672], [0.9, 7.107, 0.172], [7.975, 7.408, 4.843], [8.568, 7.128, 2.043], [8.272, 1.95, 8.058], [9.927, 2.331, 1.205]], "Ta": [[5.862, 3.067, 10.735], [8.337, 1.439, 0.669], [6.654, 8.166, 9.159]], "Ti": [[1.264, 2.756, 6.533], [10.558, 4.928, 6.834], [6.379, 8.266, 5.634], [0.784, 5.517, 10.167], [4.04, 10.612, 4.581], [2.739, 9.579, 1.188], [4.255, 4.477, 3.197], [7.87, 3.092, 6.562]]}}, "run_times": ["melt and quench on the learned potential PET-MAD-S 1.6 (with VASP's single points, to correct its pressure), 6 runs (98 to 102 atoms): 7,977 to 8,706 s each on 4 vCPUs (AMD EPYC, Intel Xeon).", "r²SCAN+rVV10 relaxation in VASP, 6 runs (98 to 102 atoms): 700 to 1,755 s each on 16 vCPUs (AMD EPYC, Intel Xeon).", "r²SCAN response to a field in VASP, 4 runs (98 to 102 atoms): 3,051 to 4,294 s each on 16 vCPUs (AMD EPYC, Intel Xeon).", "r²SCAN response to a field in VASP (again, by damped steps, as the Born charges had missed their sum rule), 3 runs (98 to 102 atoms): 3,084 to 6,692 s each on 16 vCPUs (AMD EPYC, Intel Xeon).", "r²SCAN+rVV10 force constants in VASP, 4 runs (98 to 102 atoms): 886 to 1,309 s each on 16 vCPUs (AMD EPYC, Intel Xeon).", "r²SCAN+rVV10 elastic constants in VASP, 4 runs (98 to 102 atoms): 1,253 to 4,883 s each on 16 vCPUs (AMD EPYC).", "HSE06 levels in VASP, 4 runs (98 to 102 atoms): 372 to 506 s each on 16 vCPUs (AMD EPYC, Intel Xeon).", "r²SCAN optical spectrum in VASP, 4 runs (98 to 102 atoms): 791 to 1,919 s each on 16 vCPUs (AMD EPYC, Intel Xeon).", "r²SCAN+rVV10 elastic constants in VASP, with no result, 2 runs: 1,712 to 2,892 s each on 16 vCPUs (AMD EPYC)."]}